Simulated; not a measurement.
{"formula": "Ba2GeBiAs", "space_group": "P2_1/m", "property": "optical response and colour of a metal", "method": {"name": "r²SCAN+rVV10", "program": "dft", "known_error": "In our tests on 21 metals, its reflectance near 633 nm missed the measured one by 4 percentage points in the median, but by 19 to 28 in copper, TiN and AuAl₂, and in an earlier test by 38 in VN."}, "notes": ["The spectrum is that of independent particles, without local fields or spin–orbit coupling. The free electrons' damping isn't calculated, but taken as 0.1 eV. The transitions between bands are smeared by 0.1 eV, and their lifetimes, which would smooth peaks and dips, are left out.", "A reflectance is a flat surface's at normal incidence, and the colour is that of its mirror reflection in daylight. They and ε are means over polarisations. The film is free-standing and has that mean ε, and the sunlight is AM1.5G. The sphere is far smaller than the wavelength, and a value for a range is a mean over photon energy. The dip is the lowest clear local minimum from 390 to 750 nm, and its place is only rough."], "caution": "Some of these results are doubtful; see the notes after them.", "structure": {"cell": {"a": 7.725, "b": 4.728, "c": 10.344, "beta": 106.24}, "sites": [["Ba", "2e", 0.2339, 0.25, 0.407], ["Ba", "2e", 0.243, 0.25, 0.9806], ["Ge", "2e", 0.5277, 0.25, 0.8003], ["Bi", "2e", 0.6731, 0.25, 0.3103], ["As", "2e", 0.8395, 0.25, 0.8075]], "relaxed_in": "r²SCAN+rVV10", "starting_structure": "a calculated one from the Alexandria database"}, "values": {"unscreened_plasma_energy_of_free_electrons_eV": null, "polarisation_of_plasmon_and_onset": "none, as they are those of the mean ε", "lowest_plasmon_eV": null, "interband_onset_eV": null, "reflectance_percent": {"450 nm": 35, "550 nm": 33, "633 nm": 34, "650 nm": 34}, "permittivity_at_633_nm": {"ε1": 8.1, "ε2": 8.4}, "dip_in_reflectance": {"wavelength_nm": 540, "reflectance_percent": 33}, "interband_ε2": {"0.5 eV": 19, "0.75 eV": 14, "1 eV": 11, "1.25 eV": 8.5, "1.5 eV": 6.2, "2 eV": 8.4, "3 eV": 10, "5 eV": 7.4}, "colour_CIELAB": {"L*": 65, "a*": 0, "b*": -2, "C*": 2}, "sunlight_absorbed_by_an_opaque_piece_percent": 63, "daylight_through_a_10_nm_film_percent": 43, "width_of_hyperbolic_range_eV": 0.0, "absorption_of_a_small_sphere_in_water_um2_per_um3": {"400 to 700 nm": 12, "700 to 1350 nm": 5.2}, "mean_interband_ε2_from_800_to_2500_nm": 11}, "ground_state": {"method": "r²SCAN+rVV10", "program": "dft", "energy_above_hull_meV_per_atom": 62, "magnetic_order": "none"}, "notes_on_the_results": {"notes": ["In this method it is a semimetal, whose few free carriers depend on how the Fermi level is smeared. Their plasma energy comes out about 1.1 eV (1.5 along b, 0.8 at 31° from c and 0.8 at 15° from a), which is too rough to count as a value, and the plasmon gets none either.", "Up to 8 eV, the mean ε₂ of the transitions between bands has local peaks of 18 at 0.6 eV and 11 at 4.2 eV. It is already over 1 at 0.3 eV, the lowest energy that is looked at, so no onset is given.", "At 633 nm, depending on the polarisation, the reflectance runs from 31 to 37%, a contrast of 7 points by the unrounded values.", "Between 0.5 and 5 eV, a small sphere of it in water absorbs with its most prominent peak at 1.44 eV, where its cross-section for each volume is 8.2 μm² per μm³ and ε is −1.8 + 7.2i for the polarisation that absorbs most. By 5 eV that cross-section has risen further, to 66. The sphere's plasmon needs ε₁ near −3.5 and a small ε₂.", "From 4.33 eV to 5.13 eV, ε₁ is negative for one polarisation and positive for another, and that is the widest of several such stretches. But to count as hyperbolic it has to be larger in size than ε₂ in both, and no such range is 0.05 eV wide. Within that stretch it comes nearest at 4.48 eV, where ε is −1.4 + 9.3i along b and 1.1 + 9.4i at 10° from c.", "The remaining notes are on the crystal's structure and ground state.", "Spin–orbit coupling takes the ground state's density of states at the Fermi level from 0.13 to 0.15 per eV per atom."]}, "run_times": {"this_property": ["r²SCAN+rVV10 single point with independent-particle optics (10 atoms, 168 k-points, 84-point k-mesh for the optics, 181 bands, k·p interpolation between the k-points): 35 s on 16 vCPUs (AMD EPYC)."]}}